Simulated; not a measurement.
{"formula": "AgSnO(AsO4)", "space_group": "C2/c", "property": "relaxed structure and formation energy", "method": {"name": "r²SCAN", "program": "dft", "known_error": "On oxides and halides in our tests, it missed measured formation enthalpies by 0.07 eV per atom and volumes by 1% on average. Its competing phases and elements may have used any of our builds. Put on one zero, their energies agreed within 0.13 meV per atom in nine of ten, but about one magnetic run in fifty ended in another state."}, "notes": ["A learned potential took the relaxation's first steps, and DFT finished it. No distortion of lower symmetry was looked for, except any that an order of spins or orbitals brings, so the crystal may be unstable against one.", "The values with spin–orbit coupling rest on a further run, with no atom moved. All the others leave it out.", "The hull is built from a list of measured and predicted phases of these elements, in the same method. Most of those were relaxed by a learned potential and then loosely by DFT, which in a few left the potential's cell as it was.", "In our tests the cohesive energies of 22 transition metals missed by 0.4 eV per atom on average, and a compound carries its elements' errors in proportion.", "A label such as O1 counts that element's sites, in the structure's order.", "Our list of phases has no other structure of this formula, so none was compared.", "r²SCAN puts Cu's and Ag's filled d levels too high, so such a compound's gap is typically 0.8 to 1.5 eV too narrow, and can close."], "values": {"formation_energy_eV_per_atom": -1.324, "energy_above_hull_meV_per_atom": 2, "cohesive_energy_eV_per_atom": 4.22, "band_gap_eV": 1.08, "gap_is_direct": false, "least_direct_gap_eV": 1.24, "density_g_per_cm3": 6.03, "volume_Å3_per_atom": 13.13, "magnetic_order": "none", "formation_energy_with_spin_orbit_eV_per_atom": -1.319, "band_gap_with_spin_orbit_eV": 1.03, "least_direct_gap_with_spin_orbit_eV": 1.18, "dimensions_of_bonding": 3, "is_polar": false, "nearest_neighbours_Å": {"As–O": 1.69, "Sn–O": 1.96, "Ag–O": 2.29}, "neighbours": {"Ag": "7 O at 2.29 to 2.74 Å", "Sn": "6 O (2 at 1.96, 2 at 2.11 and 2 at 2.12 Å) [SnO₆ octahedron, angles 86 to 94°]", "As": "4 O (2 at 1.69 and 2 at 1.70 Å) [AsO₄ tetrahedron, angles 105 to 112°]", "O1": "2 Sn at 1.96 Å (137° apart) and 1 Ag at 2.29 Å", "O2": "1 As at 1.70 Å, 1 Sn at 2.11 Å (As–O–Sn 127°) and 2 Ag at 2.56 and 2.74 Å", "O3": "1 As at 1.69 Å, 1 Sn at 2.12 Å (As–O–Sn 140°) and 1 Ag at 2.53 Å"}, "shortest_distances_of_other_pairs_Å": {"Ag–Sn": 3.52, "Sn–Sn": 3.66}, "lowest_mixture_of_other_formulas": [{"formula": "SnAs2O7", "space_group": "P2_1/c", "share_of_atoms": 0.417, "formation_energy_eV_per_atom": -1.457, "structure_is_by_analogy": true}, {"formula": "Ag3AsO4", "space_group": "C2/c", "share_of_atoms": 0.333, "formation_energy_eV_per_atom": -0.757, "structure_is_by_analogy": true}, {"formula": "SnO2", "space_group": "P4_2/mnm", "share_of_atoms": 0.25, "formation_energy_eV_per_atom": -1.869, "structure_is_from": "the Materials Project"}], "energy_above_that_mixture_meV_per_atom": 2}, "structure": {"cell": {"a": 6.998, "b": 9.05, "c": 7.32, "beta": 114.95}, "sites": [["Ag", "4e", 0, 0.3321, 0.25], ["Sn", "4a", 0, 0, 0], ["As", "4e", 0, 0.6819, 0.25], ["O", "4e", 0, 0.0788, 0.25], ["O", "8f", 0.1032, 0.2114, 0.6235], ["O", "8f", 0.1838, 0.4315, 0.9159]], "relaxed_in": "r²SCAN", "before_relaxation": {"source": "a calculated one from the Alexandria database", "space_group": "C2/c", "cell": {"a": 7.17, "b": 9.169, "c": 7.443, "beta": 115.36}, "sites": [["Ag", "4e", 0, 0.3313, 0.25], ["Sn", "4a", 0, 0, 0], ["As", "4e", 0, 0.6811, 0.25], ["O", "4e", 0, 0.0797, 0.25], ["O", "8f", 0.1024, 0.2122, 0.6223], ["O", "8f", 0.1841, 0.4342, 0.9155]]}}, "notes_on_the_results": {"notes": ["Through its 7 O, Ag shares edges with 2 Ag, 4 Sn and 1 As, and corners with 4 As. Through its 6 O, Sn shares edges with 4 Ag, and corners with 2 Sn (Sn–O–Sn 137°) and 4 As. Through its 4 O, As shares an edge with 1 Ag, and corners with 4 Ag and 4 Sn.", "The formation energy is relative to fcc Ag, grey Sn, black As (not its usual form) and O₂ molecules.", "No lower state came from starting with parallel or opposed spins.", "The band gap is indirect, from the zone-boundary point k = (0, 1, 0) to Γ. The least direct gap lies at Γ. Here k is in the reciprocal axes of the conventional cell."]}, "run_times": {"relaxation_and_ground_state": ["The learned potential PET-MAD, first guess at the structure, which DFT may not use (16 atoms): 15 s on 4 vCPUs (AMD EPYC).", "r²SCAN single point, 4 runs (16 atoms): from 7 s (30 k-points, light settings) to 15 s (45 k-points, spin-polarised) on 4 vCPUs (AMD EPYC), summing to 45 s.", "r²SCAN single point (16 atoms, 175 k-points): 8 s on 16 vCPUs (AMD EPYC).", "r²SCAN relaxation (16 atoms, 45 k-points, 5 steps): 6 s on 16 vCPUs (AMD EPYC).", "r²SCAN single point with band energies (16 atoms, 45 k-points, bands at 119 k-points): 11 s on 16 vCPUs (AMD EPYC).", "r²SCAN single point with band energies (16 atoms, 45 k-points, bands at 20 k-points): 12 s on 4 vCPUs (AMD EPYC).", "r²SCAN+SOC single point with band energies (16 atoms, 30 k-points, bands at 12 k-points): 14 s on 16 vCPUs (AMD EPYC).", "Together these used 15 vCPU-minutes."]}}